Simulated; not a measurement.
{"formula": "CsK4I5", "space_group": "Immm", "property": "band gap", "method": {"name": "HSE06, without phonons or spin–orbit coupling, but for the values that name the coupling", "program": "dft"}, "notes": ["The change that spin–orbit coupling makes to the gap is from HSE06 made self-consistent with it."], "values": {"band_gap_eV": 4.94, "gap_type": "direct", "valence_top_at": "Γ", "conduction_bottom_at": "Γ", "least_direct_gap_eV": 4.94, "band_gap_with_spin_orbit_eV": 4.6, "least_direct_gap_with_spin_orbit_eV": 4.6}, "structure": {"cell": {"a": 5.022, "b": 7.202, "c": 25.351}, "sites": [["Cs", "2a", 0, 0, 0], ["K", "4i", 0, 0, 0.2054], ["K", "4i", 0, 0, 0.3986], ["I", "2d", 0.5, 0, 0.5], ["I", "4j", 0.5, 0, 0.1106], ["I", "4j", 0.5, 0, 0.302]], "relaxed_in": "r²SCAN+rVV10", "starting_structure": "a calculated one from the Alexandria database"}, "ground_state": {"method": "r²SCAN+rVV10", "program": "dft", "energy_above_hull_meV_per_atom": 21, "band_gap_eV": 4.45, "band_gap_with_spin_orbit_eV": 4.15, "magnetic_order": "none"}, "notes_on_the_results": {"on_the_method": {"known_error": "In our tests on ten ionic halides to which it gave 4 to 6 eV, HSE06 was 1.1 to 2.6 eV narrower than the measured band gap."}}, "run_times": {"this_property": ["HSE06 single point with band energies (10 atoms, 15 k-points, bands at 5 k-points): 19 s on 16 vCPUs (Intel Xeon).", "HSE06 single point (10 atoms, 15 k-points): 6 s on 16 vCPUs (AMD EPYC).", "HSE06+SOC single point (10 atoms, 15 k-points): 31 s on 16 vCPUs (AMD EPYC).", "Together these used 15 vCPU-minutes."]}}